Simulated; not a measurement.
{"formula": "Cs2SnAs2", "space_group": "Ibam", "property": "lattice thermal conductivity", "of": {"temperature_K": 300}, "method": {"name": "the phonons' Boltzmann equation by relaxation times, with three-phonon and isotope scattering, and wave-like tunnelling between branches, on forces from r²SCAN+rVV10", "program": "The DFT code and phono3py 4.13, with our own scripts for the force constants", "known_error": "In our tests near 300 K, some in PBEsol, crystals that were too anharmonic for this method or had imaginary modes came out at 0.3 to 4 times the measured value."}, "notes": ["Wavevectors q are in the reciprocal axes of the conventional cell. After ≡ comes the shortest equivalent one.", "The values leave out spin–orbit coupling.", "The remaining notes are on the crystal's structure and ground state.", "The gap in r²SCAN+rVV10 is typically 20 to 30% too narrow, by our tests."], "caution": "Some of these results are doubtful; see the notes after them.", "structure": {"cell": {"a": 7.707, "b": 14.698, "c": 6.932}, "sites": [["Cs", "8j", 0.1598, 0.3531, 0], ["Sn", "4a", 0, 0, 0.25], ["As", "8j", 0.1758, 0.099, 0]], "relaxed_in": "r²SCAN+rVV10", "starting_structure": "a measured one from the Crystallography Open Database"}, "values": {"conductivity_W_per_m_K": null}, "ground_state": {"method": "r²SCAN+rVV10", "program": "dft", "energy_above_hull_meV_per_atom": 0, "magnetic_order": "none"}, "notes_on_the_results": {"notes": ["The conductivity isn't settled, since the fitted force constants give imaginary phonons, among them one of 7i cm⁻¹ at the zone-boundary point q = (0, 0, 1) ≡ (0, 1, 0) (in the Brillouin zone of Ibam), moving the atoms mostly along c, with 45% of its kinetic energy on Cs, 30% on As and 24% on Sn, which may be the fit's error or a real instability.", "With the imaginary modes simply left out, phono3py gives 0.86 W/(m K) at 300 K, as a mean over directions, with principal values from 0.41 to 1.6. That is by relaxation times and tunnelling, and without four-phonon scattering. It may be far off, and counts as no value. In our test in DFT, five real crystals with modes of up to 110i cm⁻¹ came out at 0.3 to 1.9 times their measured conductivities.", "Its harmonic spectrum, by frozen waves, leaves it unsettled whether any mode is imaginary. The lowest came out at 5i cm⁻¹ at the zone-boundary point q = (0, 0, 1) ≡ (0, 1, 0)."]}, "run_times": {"this_property": ["Drawing of randomly displaced supercells: 2 s on 4 vCPUs (AMD EPYC).", "r²SCAN+rVV10 single point, 130 runs: from 5 s (30 atoms, 6 k-points) to 24 s (50 atoms, 4 k-points) on 16 vCPUs (AMD EPYC), summing to 31 min.", "r²SCAN+rVV10 single point, 2 runs (30 atoms, 4 k-points): 20 to 22 s each on 4 vCPUs (AMD EPYC).", "r²SCAN DFPT permittivity and Born charges with their ground state (10 atoms, 48 k-points, 5×5×5 k-mesh for the density and further k-points of its own for the field's response): 33 s on 16 vCPUs (AMD EPYC).", "phono3py, harmonic phonons, after a fit of force constants to given forces (10 atoms, 990 q-points): 34 s on 16 vCPUs (AMD EPYC).", "phono3py, phonon Boltzmann transport by relaxation times with three-phonon scattering, after a fit of force constants to given forces (10 atoms, 990 q-points): 2.6 min on 16 vCPUs (Intel Xeon).", "Together these used 9.4 vCPU-hours."]}}